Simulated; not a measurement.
{"formula": "LiDyW2O8", "space_group": "P2/c", "property": "dielectric response", "method": {"name": "r²SCAN perturbation theory, at 0 K", "program": "our DFT code", "known_error": "In our tests against measurements, in r²SCAN, electronic permittivities under 5, in transition metals' compounds, were typically 10% off (4 crystals); in oxides with 4f in the core, three electronic ones were within 7%."}, "notes": ["The indices and the reflectance, at normal incidence, hold well below the gap and above the vibrations, and the polarisability is by Clausius and Mossotti's relation. A single permittivity is a mean over directions, and the single index and the reflectance follow from the mean electronic permittivity. The principal indices are listed lowest first, and the birefringence is their spread.", "Tensors have x along a and y in the plane of a and b, and a Born tensor is that of the atom at its site's listed position, with a row for each direction of the field. An element's sites are numbered in the structure's order.", "The listed frequencies are harmonic, at Γ and transverse, with each degenerate set given once, and a negative one is imaginary. Stability away from Γ wasn't calculated.", "The values leave out spin–orbit coupling.", "The remaining notes are on the crystal's structure and ground state.", "Dy is calculated as trivalent, with its 4f electrons held in the core, so their moment and levels are left out. Its PAW file is pslibrary's, regenerated with an added f projector that was set by agreement with VASP.", "The gap in r²SCAN is usually too narrow, but the 4f levels that are left out, above all Pr's and Tb's, can really lie inside a wide gap, and make the real one narrower still.", "The ground state's values with spin–orbit coupling are our DFT code's without it, plus the changes that VASP finds in r²SCAN, since our DFT code can't add it with our PAW files that hold 4f electrons in the core."], "caution": "Some of these results are doubtful; see the notes after them.", "values": {"static_permittivity": null, "electronic_permittivity": 4.06, "ionic_permittivity": null, "refractive_index": 2.02, "principal_refractive_indices": [1.991, 1.997, 2.06], "birefringence": 0.069, "reflectance_below_the_gap": 0.113, "electronic_polarisability_Å3_per_formula_unit": 17.5, "static_permittivity_tensor": null, "electronic_permittivity_tensor": [[4.22, 0, -0.08], [0, 3.96, 0], [-0.08, 0, 4.02]], "born_charges_e": [{"site": "Li", "mean": 1.34, "tensor": [[1.43, 0, 0.06], [0, 1.0, 0], [-0.07, 0, 1.58]]}, {"site": "Dy", "mean": 4.56, "tensor": [[3.72, 0, -0.25], [0, 4.23, 0], [-0.2, 0, 5.74]]}, {"site": "W", "mean": 5.5, "tensor": [[6.36, 0.16, -0.31], [-0.32, 5.37, 0.1], [-0.14, -0.34, 4.77]]}, {"site": "O1", "mean": -2.37, "tensor": [[-3.0, 0.77, -1.0], [0.54, -2.02, -0.48], [-0.89, -0.65, -2.09]]}, {"site": "O2", "mean": -2.04, "tensor": [[-1.38, 0.35, 0.61], [0.48, -2.54, -1.48], [0.48, -1.3, -2.21]]}, {"site": "O3", "mean": -2.06, "tensor": [[-1.86, -0.42, 1.28], [-0.56, -1.82, 1.03], [1.15, 0.86, -2.5]]}, {"site": "O4", "mean": -1.97, "tensor": [[-2.69, -0.96, -0.48], [-0.82, -1.61, -0.07], [-0.47, -0.1, -1.62]]}], "infrared_active_frequencies_cm-1": [-11, 40, 106, 114, 129, 156, 202, 216, 230, 243, 251, 265, 273, 285, 297, 326, 331, 351, 369, 384, 385, 437, 459, 464, 513, 576, 613, 716, 718, 793, 887, 893, 922], "permittivity_that_each_adds": null, "other_optical_frequencies_cm-1": [69, 77, 105, 114, 138, 144, 145, 156, 179, 207, 208, 229, 229, 247, 278, 287, 301, 307, 316, 348, 351, 369, 432, 438, 482, 488, 551, 555, 704, 705, 718, 734, 793, 798, 907, 921], "highest_polar_longitudinal_frequency_cm-1": 934}, "structure": {"cell": {"a": 4.983, "b": 5.837, "c": 10.857, "beta": 113.33}, "sites": [["Li", "2e", 0, 0.2567, 0.25], ["Dy", "2f", 0.5, 0.6968, 0.25], ["W", "4g", 0.2659, 0.1817, 0.0185], ["O", "4g", 0.1445, 0.1089, 0.5946], ["O", "4g", 0.2259, 0.3724, 0.1374], ["O", "4g", 0.2893, 0.3711, 0.894], ["O", "4g", 0.3561, 0.0832, 0.3854]], "relaxed_in": "r²SCAN", "starting_structure": "a calculated one from the Materials Project"}, "ground_state": {"method": "r²SCAN", "program": "our DFT code", "energy_above_hull_meV_per_atom": 0, "magnetic_order_without_4f_moments": "none"}, "notes_on_the_results": {"notes": ["The static permittivity is too unsure to count as a result. A polar vibration, at 11i cm⁻¹, is too near zero to tell whether the crystal would distort, since for such a vibration a real frequency under 21 cm⁻¹ can't be told from an imaginary one. From the electrons and the real vibrations alone, the static permittivity would be 18.3 along b, and from 13.0 to 15.5 in the plane of a and c, with a mean of 15.6. That leaves out a polar vibration that came out imaginary or at zero, so a real crystal's value may be far higher for a field along that vibration's dipole.", "The lowest optical vibration's kinetic energy is 47% W, 34% O and 19% Dy, and the highest one's 90% O and 10% W.", "By site, the lowest vibration's kinetic energy is 47% W, 19% Dy, 16% O4 and 13% O3.", "The structure's symmetry forbids piezoelectricity."]}, "run_times": {"this_property": ["Our DFT code, r²SCAN DFPT Γ-point phonons, permittivity and Born charges with their ground state (24 atoms, 36 k-points): 12 min on 16 vCPUs (AMD EPYC)."]}}